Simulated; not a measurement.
{"formula": "ZnPdF6", "space_group": "R-3", "property": "electric field gradients and quadrupole couplings", "method": {"name": "r²SCAN", "program": "dft", "known_error": "In our tests on 74 crystals, 83 quadrupole couplings of various elements lay typically 10% from the measured ones, and within 25% four times in five, though small ones can be far off."}, "notes": ["The gradients are for atoms at rest. Vzz is the tensor's principal value of largest size. A coupling is the size of eQVzz/h, for the isotope's tabulated quadrupole moment Q (Stone, IAEA, INDC(NDS)-0833, 2021).", "The remaining notes are on the crystal's structure and ground state.", "In our tests on compounds of Rh, Ir, Pd, Pt or Au with oxygen or a halogen, the gap in r²SCAN was typically 30 to 50% narrower than HSE06's, which may itself be too wide."], "structure": {"cell": {"a": 4.953, "c": 13.65}, "sites": [["Zn", "3a", 0, 0, 0], ["Pd", "3b", 0, 0, 0.5], ["F", "18f", 0.0102, 0.3594, 0.2485]], "relaxed_in": "r²SCAN", "starting_structure": "a measured one from the Crystallography Open Database"}, "values": {"sites": {"Zn": {"Vzz_1e21_V_per_m2": -0.89, "asymmetry": 0.0, "Vzz_axis": "along c", "isotope": "67Zn", "quadrupole_coupling_size_MHz": 2.61, "highest_NQR_line_MHz": 0.784}, "Pd": {"Vzz_1e21_V_per_m2": null}, "F": {"Vzz_1e21_V_per_m2": 22.9, "asymmetry": 0.22}}}, "ground_state": {"method": "r²SCAN", "program": "dft", "energy_above_hull_meV_per_atom": 0, "magnetic_order": "none"}, "notes_on_the_results": {"notes": ["In 10²¹ V/m², Vzz comes out as +0.22 (asymmetry 0.00) at Pd. That isn't given as a value, since it's what is left of large parts that cancel, on which our codes have disagreed."]}, "run_times": {"this_property": ["r²SCAN single point with electric field gradients (8 atoms, 432 k-points): 7 s on 4 vCPUs (AMD EPYC)."]}}